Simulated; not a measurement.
{"pair": "Rh–Tl", "atomic_numbers": [45, 81], "series": ["Short-range repulsion between Rh and another atom", "Short-range repulsion between Tl and another atom"], "about": "The energy of two neutral atoms as they're pushed together, over that of the separate atoms in the same method. It sets how an ion scatters and slows in plasma etching, sputtering and implantation. Each value is that of the lowest electronic state found with the nuclei at rest. A real collision can be too fast to stay in that state, and can eject electrons, and in a solid the neighbours change the last few eV.", "method": "All-electron calculations in PySCF, spin-unrestricted, with scalar relativity (spin-free X2C), Gaussian nuclei, density fitting and no spin–orbit coupling. The basis is Dyall's uncontracted all-electron triple-zeta one, to which we added even-tempered diffuse functions, and d and f functions in its gaps. It has no counterpoise correction. Of the functionals, r²SCAN is the main one, and only ωB97M-V has a term for dispersion.", "search": "At each distance r²SCAN searched the spins and the numbers of filled σ, π, δ and φ orbitals, in the like double-zeta basis, with real orbitals and the symmetry C2v. It moved one electron at a time, tried the neighbouring distances' configurations and orbitals, and tried opposite spins on the two atoms. The other methods ranked up to twelve of its configurations within 2 eV of its lowest, in that basis. Its own lowest few and each of theirs were then run in the triple-zeta basis, where each method gives its lowest. They all start from r²SCAN's orbitals, so they can miss a state that it puts higher or lacks, as where Hartree–Fock would part the two spins further, or slide into another of the same symmetry. No solution's stability was tested, so one may be a saddle point, and too high. For each free atom, up to eight within 2 eV were run in every method. A d-block atom was also run from every high-spin filling of its s and d orbitals, and of their hybrids. Under about 100 eV, Hartree–Fock then made a like search of its own for the pair, and gives the lower of its two results. MP2 and CCSD(T) weren't run on that search's states.", "correlated_methods": "CCSD(T) is unrestricted MP2 in the triple-zeta basis, plus the difference between CCSD(T) and MP2 in the double-zeta one, without its highest empty orbitals. For the pair it's the lowest over the configurations that are lowest in r²SCAN, ωB97M-V or MP2. A run with an amplitude over 0.6 has broken down, and isn't counted, for the pair or for an atom. CCSD(T) also needs the same Hartree–Fock determinant in both bases. So under 100 eV it isn't given where a jump in the difference between their MP2 correlation energies suggests otherwise, as at about 0.2% of points. MP2 and CCSD(T) correlate the outer 22 of the 126 electrons, and are given only at distances where a gap still lies between those and the rest. In MP2 tests of four heavy pairs that freeze shallow shells, that raised the repulsion by up to 4% at 20 to 110 eV, and by up to 16% at a few eV.", "formulas": "ZBL, Kr–C and Molière aren't calculations of this pair. They're the general screened Coulomb formulas that simulators of sputtering and implantation use, with the last two on Firsov's screening length, as in SDTrimSP's manual (Mutzke et al., report IPP 2019-02).", "numerical_checks": "A sample of 89 pairs was searched again, about twice as widely. Atoms with open d shells are the hardest to search, and there is one such atom in 39 of those pairs, and two in 14. Of the sample's 1845 distances, the second search was over 0.05 eV lower at 5 (at worst by 0.08 eV, for Mg–La at 2.2 Å, or 4% of its energy of 2.11 eV), and the first at 4 (at worst by 0.12 eV, for Br–Zr at 2 Å, or 7.1% of its energy of -1.67 eV). At 24 test geometries of 12 pairs, a much finer grid, exact integrals on the same density, and dropping fewer nearly dependent functions each moved r²SCAN's repulsion by at most 0.004 eV, and at most 0.7%.", "lab_check": "This sort of pair hasn't been checked against measurements, which we have only for pairs of noble gases. Pairs of noble gases missed our check against 26 curves of 14 pairs, which were fitted to the scattering of fast beams between 1954 and 1974, and mostly come from one review (Leonas, Sov. Phys. Usp. 15, 266 (1973)). At the middles of those curves, from 0.4 to 78 eV, r²SCAN's closest approach is off by a mean 5.4% (the mark was 5%, the signed mean is +3.7% and the worst 13%), CCSD(T)'s by 5.4% and the ZBL formula's by 9.7%. In its changes between pairs, of a mean 0.61 Å, r²SCAN is off by 21% (the mark was a third), with the right sign in 219 of the 222 over 0.1 Å.", "doubts": ["All the methods lack spin–orbit coupling, which is strong in Tl. In rough tests of six pairs with W, Pt, Pb or Bi (smeared r²SCAN without spin, in the double-zeta basis), it raised the repulsion by 8 to 48% at 2 to 5 eV, and moved it by up to 5% near 35 eV, and by at most 0.6% over 200 eV. So the last few eV are probably too low, and the free atom's spin needn't be the real one's.", "Some of these results are doubtful; see the notes after them."], "free_atoms_in_r²SCAN": {"Rh": {"spin": 3, "highest_filled_level_eV": -4.94, "spin_in_other_methods": {"LDA": 1}}, "Tl": {"spin": 1, "highest_filled_level_eV": -2.89}}, "energies_eV": [{"distance_Å": 0.4, "r²SCAN": 8155.2, "LDA": 8132.1, "PBE0": 8149.3, "ωB97M-V": 8154.1, "Hartree–Fock": 8167.5, "MP2": 8162.9, "ZBL": 8845.9, "Kr–C": 7709.8, "Molière": 9328.8}, {"distance_Å": 0.45, "r²SCAN": 5686.9, "LDA": 5668.6, "PBE0": 5682.8, "ωB97M-V": 5686.4, "Hartree–Fock": 5696.3, "ZBL": 6234.3, "Kr–C": 5365.2, "Molière": 6745.2}, {"distance_Å": 0.5, "r²SCAN": 4085.4, "LDA": 4070.8, "PBE0": 4082.6, "ωB97M-V": 4085.7, "Hartree–Fock": 4094.2, "ZBL": 4494.8, "Kr–C": 3818.4, "Molière": 4950.7}, {"distance_Å": 0.6, "r²SCAN": 2262.8, "LDA": 2250.8, "PBE0": 2260.3, "ωB97M-V": 2262.2, "Hartree–Fock": 2270.0, "ZBL": 2462.9, "Kr–C": 2039.7, "Molière": 2753.6}, {"distance_Å": 0.7, "r²SCAN": 1306.5, "LDA": 1296.9, "PBE0": 1304.6, "ωB97M-V": 1306.2, "Hartree–Fock": 1313.1, "ZBL": 1422.8, "Kr–C": 1149.0, "Molière": 1578.3}, {"distance_Å": 0.8, "r²SCAN": 769.4, "LDA": 762.1, "PBE0": 768.0, "ωB97M-V": 769.1, "Hartree–Fock": 774.4, "ZBL": 855.1, "Kr–C": 672.0, "Molière": 924.0}, {"distance_Å": 0.9, "r²SCAN": 469.1, "LDA": 463.4, "PBE0": 468.1, "ωB97M-V": 468.9, "Hartree–Fock": 473.3, "ZBL": 530.5, "Kr–C": 403.8, "Molière": 549.6}, {"distance_Å": 1.0, "r²SCAN": 297.2, "LDA": 292.4, "PBE0": 296.6, "ωB97M-V": 297.1, "Hartree–Fock": 301.3, "MP2": 298.1, "CCSD(T)": 298.6, "ZBL": 338.0, "Kr–C": 247.4, "Molière": 331.0}, {"distance_Å": 1.1, "r²SCAN": 192.2, "LDA": 188.4, "PBE0": 192.1, "ωB97M-V": 192.6, "Hartree–Fock": 196.4, "MP2": 193.3, "CCSD(T)": 194.0, "ZBL": 220.4, "Kr–C": 153.9, "Molière": 201.4}, {"distance_Å": 1.2, "r²SCAN": 125.3, "LDA": 121.8, "PBE0": 125.4, "ωB97M-V": 125.8, "Hartree–Fock": 130.1, "MP2": 125.5, "CCSD(T)": 126.7, "ZBL": 146.8, "Kr–C": 96.75, "Molière": 123.5}, {"distance_Å": 1.3, "r²SCAN": 81.79, "LDA": 78.28, "PBE0": 81.96, "ωB97M-V": 82.39, "Hartree–Fock": 86.9, "MP2": 81.23, "CCSD(T)": 82.62, "ZBL": 99.71, "Kr–C": 61.37, "Molière": 76.32}, {"distance_Å": 1.4, "r²SCAN": 52.85, "LDA": 49.72, "PBE0": 53.14, "ωB97M-V": 53.5, "Hartree–Fock": 58.43, "MP2": 51.86, "CCSD(T)": 53.53, "ZBL": 68.89, "Kr–C": 39.21, "Molière": 47.43}, {"distance_Å": 1.5, "r²SCAN": 33.68, "LDA": 30.89, "PBE0": 34.0, "ωB97M-V": 34.22, "Hartree–Fock": 39.28, "MP2": 32.28, "CCSD(T)": 34.08, "ZBL": 48.34, "Kr–C": 25.19, "Molière": 29.62}, {"distance_Å": 1.6, "r²SCAN": 20.97, "LDA": 18.46, "PBE0": 21.26, "ωB97M-V": 21.34, "Hartree–Fock": 26.18, "MP2": 19.51, "CCSD(T)": 21.17, "ZBL": 34.41, "Kr–C": 16.27, "Molière": 18.59}, {"distance_Å": 1.8, "r²SCAN": 7.102, "LDA": 4.928, "PBE0": 7.319, "ωB97M-V": 7.223, "Hartree–Fock": 11.54, "MP2": 5.488, "CCSD(T)": 7.046, "ZBL": 18.06, "Kr–C": 6.864, "Molière": 7.399}, {"distance_Å": 2.0, "r²SCAN": 1.26, "LDA": -0.688, "PBE0": 1.484, "ωB97M-V": 1.337, "Hartree–Fock": 4.769, "MP2": -0.36, "CCSD(T)": 1.148, "ZBL": 9.853, "Kr–C": 2.934, "Molière": 2.982}, {"distance_Å": 2.2, "r²SCAN": -1.168, "LDA": -2.799, "PBE0": -0.93, "ωB97M-V": -0.92, "Hartree–Fock": 1.941, "MP2": -1.565, "CCSD(T)": -1.014, "ZBL": 5.532, "Kr–C": 1.267, "Molière": 1.214}, {"distance_Å": 2.4, "r²SCAN": -2.061, "LDA": -3.295, "PBE0": -1.821, "ωB97M-V": -1.815, "Hartree–Fock": 0.497, "MP2": -2.269, "CCSD(T)": -1.899, "ZBL": 3.173, "Kr–C": 0.552, "Molière": 0.499}], "closest_approach": {"about": "The turning point of a head-on collision with that energy in the centre-of-mass frame, by interpolating each method's energies.", "values": [{"energy_eV": 1, "distance_Å": {"r²SCAN": 2.015, "LDA": 1.917, "PBE0": 2.028, "ωB97M-V": 2.021, "Hartree–Fock": 2.307, "MP2": 1.922, "CCSD(T)": 2.009, "ZBL": 2.833, "Kr–C": 2.257, "Molière": 2.243}, "formulas'_errors_in_%_of_r²SCAN's_distance": {"ZBL": 40.6, "Kr–C": 12.0, "Molière": 11.3}, "of_the_methods_but_Hartree–Fock": {"spread_in_%_of_r²SCAN's_distance": 5.5, "against_ZBL": "all stop the atoms closer together"}}, {"energy_eV": 3, "distance_Å": {"r²SCAN": 1.92, "LDA": 1.851, "PBE0": 1.929, "ωB97M-V": 1.922, "Hartree–Fock": 2.109, "MP2": 1.859, "CCSD(T)": 1.914, "ZBL": 2.421, "Kr–C": 1.995, "Molière": 1.999}, "formulas'_errors_in_%_of_r²SCAN's_distance": {"ZBL": 26.1, "Kr–C": 3.9, "Molière": 4.1}, "of_the_methods_but_Hartree–Fock": {"spread_in_%_of_r²SCAN's_distance": 4.1, "against_ZBL": "all stop the atoms closer together"}}, {"energy_eV": 10, "distance_Å": {"r²SCAN": 1.741, "LDA": 1.703, "PBE0": 1.745, "ωB97M-V": 1.744, "Hartree–Fock": 1.833, "MP2": 1.715, "CCSD(T)": 1.741, "ZBL": 1.995, "Kr–C": 1.712, "Molière": 1.734}, "formulas'_errors_in_%_of_r²SCAN's_distance": {"ZBL": 14.6, "Kr–C": -1.7, "Molière": -0.4}, "of_the_methods_but_Hartree–Fock": {"spread_in_%_of_r²SCAN's_distance": 2.4, "against_ZBL": "all stop the atoms closer together"}}, {"energy_eV": 30, "distance_Å": {"r²SCAN": 1.525, "LDA": 1.506, "PBE0": 1.527, "ωB97M-V": 1.529, "Hartree–Fock": 1.567, "MP2": 1.515, "CCSD(T)": 1.527, "ZBL": 1.641, "Kr–C": 1.46, "Molière": 1.497}, "formulas'_errors_in_%_of_r²SCAN's_distance": {"ZBL": 7.6, "Kr–C": -4.2, "Molière": -1.8}, "of_the_methods_but_Hartree–Fock": {"spread_in_%_of_r²SCAN's_distance": 1.5, "against_ZBL": "all stop the atoms closer together"}}, {"energy_eV": 100, "distance_Å": {"r²SCAN": 1.253, "LDA": 1.245, "PBE0": 1.253, "ωB97M-V": 1.254, "Hartree–Fock": 1.265, "MP2": 1.252, "CCSD(T)": 1.255, "ZBL": 1.299, "Kr–C": 1.193, "Molière": 1.244}, "formulas'_errors_in_%_of_r²SCAN's_distance": {"ZBL": 3.7, "Kr–C": -4.8, "Molière": -0.7}, "of_the_methods_but_Hartree–Fock": {"spread_in_%_of_r²SCAN's_distance": 0.8, "against_ZBL": "all stop the atoms closer together"}}, {"energy_eV": 300, "distance_Å": {"r²SCAN": 0.998, "LDA": 0.994, "PBE0": 0.997, "ωB97M-V": 0.998, "Hartree–Fock": 1.001, "ZBL": 1.027, "Kr–C": 0.96, "Molière": 1.02}, "formulas'_errors_in_%_of_r²SCAN's_distance": {"ZBL": 3.0, "Kr–C": -3.8, "Molière": 2.2}, "of_the_methods_but_Hartree–Fock": {"spread_in_%_of_r²SCAN's_distance": 0.4, "against_ZBL": "all stop the atoms closer together"}}, {"energy_eV": 1000, "distance_Å": {"r²SCAN": 0.75, "LDA": 0.748, "PBE0": 0.75, "ωB97M-V": 0.75, "Hartree–Fock": 0.751, "ZBL": 0.769, "Kr–C": 0.725, "Molière": 0.785}, "formulas'_errors_in_%_of_r²SCAN's_distance": {"ZBL": 2.5, "Kr–C": -3.3, "Molière": 4.7}, "of_the_methods_but_Hartree–Fock": {"spread_in_%_of_r²SCAN's_distance": 0.2, "against_ZBL": "all stop the atoms closer together"}}, {"energy_eV": 3000, "distance_Å": {"r²SCAN": 0.551, "LDA": 0.55, "PBE0": 0.551, "ωB97M-V": 0.551, "Hartree–Fock": 0.551, "ZBL": 0.566, "Kr–C": 0.537, "Molière": 0.585}, "formulas'_errors_in_%_of_r²SCAN's_distance": {"ZBL": 2.8, "Kr–C": -2.5, "Molière": 6.2}, "of_the_methods_but_Hartree–Fock": {"spread_in_%_of_r²SCAN's_distance": 0.1, "against_ZBL": "all stop the atoms closer together"}}]}, "momentum_transfer_cross_section": {"about": "The classical scattering integral of 1 − cos θ over the impact area, at that energy in the centre-of-mass frame, by our own quadrature. A calculated curve counts only where it's positive, so the pair's attraction is left out. The nuclear stopping is the energy that the moving atom loses to one at rest, integrated over the impact area, and so is that area times half its loss in a head-on collision. It's for the elements' mean masses, and leaves out electronic stopping.", "values": [{"energy_eV": 100, "area_Å²": {"r²SCAN": 5.62, "LDA": 5.54, "PBE0": 5.63, "ωB97M-V": 5.64, "Hartree–Fock": 5.76, "MP2": 5.61, "CCSD(T)": 5.65, "ZBL": 6.08, "Kr–C": 5.04, "Molière": 5.42}, "formulas'_errors_in_%_of_r²SCAN's_area": {"ZBL": 8.2, "Kr–C": -10.3, "Molière": -3.7}, "nuclear_stopping": {"Rh on Tl": {"energy_in_the_laboratory_eV": 150, "eV_Å²": {"r²SCAN": 377.0, "ZBL": 407.0}}, "Tl on Rh": {"energy_in_the_laboratory_eV": 299, "eV_Å²": {"r²SCAN": 748.0, "ZBL": 809.0}}}}, {"energy_eV": 300, "area_Å²": {"r²SCAN": 3.68, "LDA": 3.65, "PBE0": 3.68, "ωB97M-V": 3.68, "Hartree–Fock": 3.7, "ZBL": 3.87, "Kr–C": 3.35, "Molière": 3.72}, "formulas'_errors_in_%_of_r²SCAN's_area": {"ZBL": 5.2, "Kr–C": -8.9, "Molière": 1.2}, "nuclear_stopping": {"Rh on Tl": {"energy_in_the_laboratory_eV": 451, "eV_Å²": {"r²SCAN": 739.0, "ZBL": 777.0}}, "Tl on Rh": {"energy_in_the_laboratory_eV": 896, "eV_Å²": {"r²SCAN": 1470.0, "ZBL": 1540.0}}}}, {"energy_eV": 1000, "area_Å²": {"r²SCAN": 2.12, "LDA": 2.11, "PBE0": 2.11, "ωB97M-V": 2.12, "Hartree–Fock": 2.12, "ZBL": 2.23, "Kr–C": 1.98, "Molière": 2.29}, "formulas'_errors_in_%_of_r²SCAN's_area": {"ZBL": 5.2, "Kr–C": -6.6, "Molière": 8.1}, "nuclear_stopping": {"Rh on Tl": {"energy_in_the_laboratory_eV": 1504, "eV_Å²": {"r²SCAN": 1420.0, "ZBL": 1490.0}}, "Tl on Rh": {"energy_in_the_laboratory_eV": 2986, "eV_Å²": {"r²SCAN": 2820.0, "ZBL": 2960.0}}}}, {"energy_eV": 3000, "area_Å²": {"r²SCAN": 1.19, "LDA": 1.19, "PBE0": 1.19, "ωB97M-V": 1.19, "Hartree–Fock": 1.2, "ZBL": 1.25, "Kr–C": 1.12, "Molière": 1.33}, "formulas'_errors_in_%_of_r²SCAN's_area": {"ZBL": 4.8, "Kr–C": -5.9, "Molière": 11.6}, "nuclear_stopping": {"Rh on Tl": {"energy_in_the_laboratory_eV": 4511, "eV_Å²": {"r²SCAN": 2400.0, "ZBL": 2510.0}}, "Tl on Rh": {"energy_in_the_laboratory_eV": 8958, "eV_Å²": {"r²SCAN": 4760.0, "ZBL": 4990.0}}}}]}, "electronic_states": {"about": "In r²SCAN. The screening is the energy as a share of the bare nuclei's repulsion. The spin is the excess of electrons with one spin over those with the other, or 2S. Where S² is well over S(S + 1), the determinant mixes several spin states, and its spin needn't be the true ground state's. Other methods' spins are given where their lowest configuration's differs. A dipole is positive if the second atom's end is. The next configuration's energy is over the lowest's, and is given only where one that was run lies within 1 eV. It has to differ in its numbers of σ, π, δ or φ electrons, or of doubly filled orbitals.", "values": [{"distance_Å": 0.4, "screening": 0.0622, "electrons": "43 σ, 51 π, 24 δ, 8 φ", "spin": 2, "S²": 2.01, "highest_filled_level_eV": -4.3, "dipole_D": 0.08, "next_configuration_eV": 0.27, "starts_tried": 16}, {"distance_Å": 0.45, "screening": 0.0488, "electrons": "43 σ, 52 π, 24 δ, 7 φ", "spin": 2, "S²": 2.0, "highest_filled_level_eV": -4.58, "dipole_D": -2.94, "next_configuration_eV": 0.06, "starts_tried": 20}, {"distance_Å": 0.5, "screening": 0.0389, "electrons": "44 σ, 52 π, 24 δ, 6 φ", "spin": 0, "S²": 1.0, "highest_filled_level_eV": -4.82, "dipole_D": -6.04, "spin_in_other_methods": {"Hartree–Fock": 2}, "next_configuration_eV": 0.77, "starts_tried": 22}, {"distance_Å": 0.6, "screening": 0.0259, "electrons": "46 σ, 52 π, 24 δ, 4 φ", "spin": 0, "S²": 0.0, "highest_filled_level_eV": -4.99, "dipole_D": 2.45, "starts_tried": 8}, {"distance_Å": 0.7, "screening": 0.0174, "electrons": "46 σ, 52 π, 24 δ, 4 φ", "spin": 0, "S²": 0.0, "highest_filled_level_eV": -5.29, "dipole_D": 1.81, "starts_tried": 7}, {"distance_Å": 0.8, "screening": 0.0117, "electrons": "46 σ, 52 π, 24 δ, 4 φ", "spin": 0, "S²": 0.0, "highest_filled_level_eV": -5.46, "dipole_D": 1.71, "starts_tried": 7}, {"distance_Å": 0.9, "screening": 0.00804, "electrons": "46 σ, 52 π, 24 δ, 4 φ", "spin": 0, "S²": 0.0, "highest_filled_level_eV": -5.67, "dipole_D": 1.58, "starts_tried": 10}, {"distance_Å": 1.0, "screening": 0.00566, "electrons": "45 σ, 53 π, 24 δ, 4 φ", "spin": 2, "S²": 2.02, "highest_filled_level_eV": -5.27, "dipole_D": -1.12, "spin_in_other_methods": {"LDA": 0, "PBE0": 0, "MP2": 0, "CCSD(T)": 0}, "next_configuration_eV": 0.11, "starts_tried": 15}, {"distance_Å": 1.1, "screening": 0.00403, "electrons": "45 σ, 53 π, 24 δ, 4 φ", "spin": 2, "S²": 2.44, "highest_filled_level_eV": -5.36, "dipole_D": -1.16, "spin_in_other_methods": {"Hartree–Fock": 4, "MP2": 4}, "next_configuration_eV": 0.11, "starts_tried": 20}, {"distance_Å": 1.2, "screening": 0.00287, "electrons": "45 σ, 53 π, 24 δ, 4 φ", "spin": 2, "S²": 2.05, "highest_filled_level_eV": -4.85, "dipole_D": -0.83, "spin_in_other_methods": {"LDA": 0, "Hartree–Fock": 4, "MP2": 0, "CCSD(T)": 0}, "next_configuration_eV": 0.41, "starts_tried": 17}, {"distance_Å": 1.3, "screening": 0.00203, "electrons": "46 σ, 52 π, 24 δ, 4 φ", "spin": 0, "S²": 0.0, "highest_filled_level_eV": -4.44, "dipole_D": 0.89, "spin_in_other_methods": {"Hartree–Fock": 2}, "next_configuration_eV": 0.14, "starts_tried": 15}, {"distance_Å": 1.4, "screening": 0.00141, "electrons": "46 σ, 52 π, 24 δ, 4 φ", "spin": 0, "S²": 0.0, "highest_filled_level_eV": -4.21, "dipole_D": 0.68, "spin_in_other_methods": {"Hartree–Fock": 2}, "next_configuration_eV": 0.71, "starts_tried": 13}, {"distance_Å": 1.5, "screening": 0.000962, "electrons": "46 σ, 52 π, 24 δ, 4 φ", "spin": 0, "S²": 0.0, "highest_filled_level_eV": -4.04, "dipole_D": 0.3, "next_configuration_eV": 0.91, "starts_tried": 14}, {"distance_Å": 1.6, "screening": 0.000639, "electrons": "46 σ, 52 π, 24 δ, 4 φ", "spin": 0, "S²": 0.0, "highest_filled_level_eV": -3.96, "dipole_D": 0.07, "spin_in_other_methods": {"Hartree–Fock": 2}, "next_configuration_eV": 0.75, "starts_tried": 14}, {"distance_Å": 1.8, "screening": 0.000244, "electrons": "46 σ, 52 π, 24 δ, 4 φ", "spin": 0, "S²": 0.0, "highest_filled_level_eV": -3.92, "dipole_D": -0.15, "spin_in_other_methods": {"Hartree–Fock": 2}, "next_configuration_eV": 0.55, "starts_tried": 16}, {"distance_Å": 2.0, "screening": 4.8e-05, "electrons": "46 σ, 52 π, 24 δ, 4 φ", "spin": 0, "S²": 0.3, "highest_filled_level_eV": -3.89, "dipole_D": -0.36, "spin_in_other_methods": {"Hartree–Fock": 2}, "next_configuration_eV": 0.16, "starts_tried": 18}, {"distance_Å": 2.2, "screening": -4.89e-05, "electrons": "47 σ, 52 π, 23 δ, 4 φ", "spin": 2, "S²": 2.01, "highest_filled_level_eV": -4.19, "dipole_D": 0.27, "spin_in_other_methods": {"LDA": 0}, "next_configuration_eV": 0.09, "starts_tried": 22}, {"distance_Å": 2.4, "screening": -9.42e-05, "electrons": "47 σ, 52 π, 23 δ, 4 φ", "spin": 2, "S²": 2.01, "highest_filled_level_eV": -4.22, "dipole_D": 0.37, "spin_in_other_methods": {"LDA": 0}, "next_configuration_eV": 0.5, "starts_tried": 20}]}, "convergence_with_the_basis": [{"distance_Å": 0.6, "r²SCAN_eV": {"double_zeta": 2286.5, "triple_zeta": 2262.8, "quadruple_zeta": 2254.4}, "triple_over_quadruple_in_%": 0.4}, {"distance_Å": 1.0, "r²SCAN_eV": {"double_zeta": 303.5, "triple_zeta": 297.2, "quadruple_zeta": 295.1}, "triple_over_quadruple_in_%": 0.7}, {"distance_Å": 1.5, "r²SCAN_eV": {"double_zeta": 34.48, "triple_zeta": 33.68, "quadruple_zeta": 33.59}, "triple_over_quadruple_in_%": 0.3}, {"distance_Å": 2.0, "r²SCAN_eV": {"double_zeta": 1.353, "triple_zeta": 1.26, "quadruple_zeta": 1.249}, "triple_over_quadruple_in_%": 0.9}], "against_VASP": {"about": "How close VASP's PAW files can come. These are other runs than those above: r²SCAN without spin and with Fermi smearing of 0.3 eV, for the pair and its atoms, so that both codes treat spin and occupations alike. The values are free energies. VASP had its PBE-made files, a cubic box of 11 Å and the stated cutoff. Its error is against PySCF with all electrons, and includes those of its frozen cores, its overlapping spheres, its cutoff and its box, and that of PySCF's basis. The box's reached 3.5% in tests with Cs, at 3 eV. VASP's error is given as a percentage only where the all-electron repulsion is over 3 eV. A null is a run that didn't converge or finish, as VASP's may not where its spheres overlap far.", "values": [{"distance_Å": 1.1, "all_electrons_eV": 192.2, "VASP_eV": {"Rh and Tl at 400 eV": 3.19, "Rh_pv and Tl_d at 400 eV": 123.4, "Rh_sv_GW and Tl_sv_GW at 900 eV": 214.6}, "error_in_%": {"Rh and Tl at 400 eV": -98.3, "Rh_pv and Tl_d at 400 eV": -35.8, "Rh_sv_GW and Tl_sv_GW at 900 eV": 11.6}}, {"distance_Å": 1.2, "all_electrons_eV": 125.2, "VASP_eV": {"Rh and Tl at 400 eV": 0.255, "Rh_pv and Tl_d at 400 eV": 82.81, "Rh_sv_GW and Tl_sv_GW at 900 eV": 135.0}, "error_in_%": {"Rh and Tl at 400 eV": -99.8, "Rh_pv and Tl_d at 400 eV": -33.9, "Rh_sv_GW and Tl_sv_GW at 900 eV": 7.8}}, {"distance_Å": 1.3, "all_electrons_eV": 81.58, "VASP_eV": {"Rh and Tl at 400 eV": -0.348, "Rh_pv and Tl_d at 400 eV": 56.65, "Rh_sv_GW and Tl_sv_GW at 900 eV": 85.84}, "error_in_%": {"Rh and Tl at 400 eV": -100.4, "Rh_pv and Tl_d at 400 eV": -30.6, "Rh_sv_GW and Tl_sv_GW at 900 eV": 5.2}}, {"distance_Å": 1.4, "all_electrons_eV": 52.77, "VASP_eV": {"Rh and Tl at 400 eV": 0.102, "Rh_pv and Tl_d at 400 eV": 39.13, "Rh_sv_GW and Tl_sv_GW at 900 eV": 54.54}, "error_in_%": {"Rh and Tl at 400 eV": -99.8, "Rh_pv and Tl_d at 400 eV": -25.8, "Rh_sv_GW and Tl_sv_GW at 900 eV": 3.4}}, {"distance_Å": 1.5, "all_electrons_eV": 33.63, "VASP_eV": {"Rh and Tl at 400 eV": 0.731, "Rh_pv and Tl_d at 400 eV": 26.87, "Rh_sv_GW and Tl_sv_GW at 900 eV": 34.3}, "error_in_%": {"Rh and Tl at 400 eV": -97.8, "Rh_pv and Tl_d at 400 eV": -20.1, "Rh_sv_GW and Tl_sv_GW at 900 eV": 2.0}}, {"distance_Å": 1.6, "all_electrons_eV": 20.91, "VASP_eV": {"Rh and Tl at 400 eV": 1.044, "Rh_pv and Tl_d at 400 eV": 17.99, "Rh_sv_GW and Tl_sv_GW at 900 eV": 21.16}, "error_in_%": {"Rh and Tl at 400 eV": -95.0, "Rh_pv and Tl_d at 400 eV": -14.0, "Rh_sv_GW and Tl_sv_GW at 900 eV": 1.2}}, {"distance_Å": 1.8, "all_electrons_eV": 6.929, "VASP_eV": {"Rh and Tl at 400 eV": 0.412, "Rh_pv and Tl_d at 400 eV": 6.727, "Rh_sv_GW and Tl_sv_GW at 900 eV": 6.989}, "error_in_%": {"Rh and Tl at 400 eV": -94.0, "Rh_pv and Tl_d at 400 eV": -2.9, "Rh_sv_GW and Tl_sv_GW at 900 eV": 0.9}}, {"distance_Å": 2.0, "all_electrons_eV": 0.95, "VASP_eV": {"Rh and Tl at 400 eV": -0.886, "Rh_pv and Tl_d at 400 eV": 1.044, "Rh_sv_GW and Tl_sv_GW at 900 eV": 0.973}}, {"distance_Å": 2.2, "all_electrons_eV": -1.409, "VASP_eV": {"Rh and Tl at 400 eV": -1.861, "Rh_pv and Tl_d at 400 eV": -1.36, "Rh_sv_GW and Tl_sv_GW at 900 eV": -1.396}}, {"distance_Å": 2.4, "all_electrons_eV": -2.167, "VASP_eV": {"Rh and Tl at 400 eV": -2.288, "Rh_pv and Tl_d at 400 eV": -2.144, "Rh_sv_GW and Tl_sv_GW at 900 eV": -2.156}}]}, "notes_on_the_results": {"doubts": ["CCSD(T) gave no result at 0.4 Å, as it or its Hartree–Fock run didn't converge, or its frozen orbitals had no gap above them in the smaller basis.", "At 1.8, 2 Å MP2 is over 1.5 eV and over 10% from CCSD(T), so its second order isn't enough there."]}, "run_times": ["a free atom's levels in PySCF, in r²SCAN and then Hartree–Fock, to choose its frozen core, 2 runs (1 atoms): 9 to 23 s each on 16 vCPUs (AMD EPYC).", "all-electron runs of a free atom in PySCF: a search of its configurations in r²SCAN, and then LDA, PBE0, ωB97M-V, Hartree–Fock, MP2 and CCSD(T), 2 runs (1 atoms): 54 to 109 s each on 16 vCPUs (AMD EPYC).", "all-electron runs of the pair at each distance in PySCF: a search of its configurations in r²SCAN, and then LDA, PBE0, ωB97M-V, Hartree–Fock, MP2 and CCSD(T) (2 atoms): 10,486 s on 32 vCPUs (Intel Xeon).", "a search of the pair's configurations, in all-electron Hartree–Fock in PySCF (2 atoms): 5,913 s on 32 vCPUs (Intel Xeon).", "all-electron runs of a free atom in PySCF, from each high-spin filling of its s and d orbitals: r²SCAN, LDA, PBE0, ωB97M-V, Hartree–Fock, MP2 and CCSD(T) (1 atoms): 212 s on 16 vCPUs (Intel Xeon).", "all-electron r²SCAN single points without spin in PySCF, of the pair and its atoms (2 atoms): 494 s on 16 vCPUs (AMD EPYC)."]}